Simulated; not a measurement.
{"formula": "Hf2Au6Ga", "space_group": "C2/m", "property": "electric field gradients and quadrupole couplings", "method": {"name": "r²SCAN", "program": "dft", "known_error": "These runs use's own PAW data, which differ from the ground state's."}, "notes": ["The gradients are for atoms at rest. Vzz is the tensor's principal value of largest size. A coupling is the size of eQVzz/h, for the isotope's tabulated quadrupole moment Q (Stone, IAEA, INDC(NDS)-0833, 2021). A site's number counts its element's sites in the structure's order.", "Spin–orbit coupling is left out, which can move the gradients at and beside Hf and Au. In our tests it moved some heavy elements' by next to nothing, and Bi's in Bi₂Se₃ by over half."], "caution": "Some of these results are doubtful; see the notes after them.", "structure": {"cell": {"a": 4.983, "b": 15.109, "c": 4.958, "beta": 119.64}, "sites": [["Hf", "4g", 0, 0.1634, 0], ["Au", "4i", 0.329, 0, 0.1701], ["Au", "8j", 0.1668, 0.3346, 0.332], ["Ga", "2c", 0, 0, 0.5]], "relaxed_in": "r²SCAN", "starting_structure": "a calculated one from the Alexandria database"}, "values": {"sites": {"Hf": {"Vzz_1e21_V_per_m2": -9.44, "asymmetry": 0.63, "isotope": "177Hf", "quadrupole_coupling_size_MHz": 770, "highest_NQR_line_MHz": 158}, "Au1": {"Vzz_1e21_V_per_m2": -9.85, "asymmetry": 0.68, "Vzz_axis": "along its bonds to Au and Ga", "isotope": "197Au", "quadrupole_coupling_size_MHz": 130, "highest_NQR_line_MHz": 70.0}, "Au2": {"Vzz_1e21_V_per_m2": 11.3, "asymmetry": 0.85, "Vzz_axis": "at 73° to its shortest bond (to Au)", "isotope": "197Au", "quadrupole_coupling_size_MHz": 149, "highest_NQR_line_MHz": 83.0}, "Ga": {"Vzz_1e21_V_per_m2": -2.19, "asymmetry": 0.31, "isotope": "69Ga", "quadrupole_coupling_size_MHz": 9.04, "highest_NQR_line_MHz": 4.59}}}, "ground_state": {"method": "r²SCAN", "program": "dft", "energy_above_hull_meV_per_atom": 46, "magnetic_order": "none"}, "notes_on_the_results": {"notes": ["By Löwdin's projections in the DFT code, Au1's d orbitals hold 9.62 electrons, and dxy + dx²−y² − (dxz + dyz)/2 − dz² is +0.02, with z along the axis of Vzz; Au2's d orbitals hold 9.57 electrons, and dxy + dx²−y² − (dxz + dyz)/2 − dz² is −0.05, with z along the axis of Vzz. These counts move charge from anions to cations, so they compare only between sites with like neighbours, and to about 0.03 electron. A positive imbalance makes Vzz more positive, but uneven p orbitals, which aren't counted, often outweigh it.", "The gradient at Au1 and Au2 is less sure than the known error says. Those of linear gold(I) were 11 to 38% too small, and those of square-planar gold(III) up to 1.9 mm/s off, most of all where the measured one is near zero.", "At Hf and Ga, a coarser mesh of k-points may change the gradient by up to a quarter, or by 0.04 × 10²¹ V/m² where it is small.", "Where the asymmetry is near 1, Vzz's sign and axis say little."]}, "run_times": {"this_property": ["r²SCAN single point with electric field gradients (9 atoms, 3,024 k-points): 4.4 min on 16 vCPUs (Intel Xeon).", "r²SCAN single point with electric field gradients on a coarser k-mesh as a check (9 atoms, 1,404 k-points): 55 s on 16 vCPUs (Intel Xeon).", "r²SCAN single point (9 atoms, 600 k-points): 15 s on 16 vCPUs (AMD EPYC).", "Together these used 89 vCPU-minutes."]}}